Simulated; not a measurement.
{"formula": "Pb3Bi(PO4)3", "space_group": "Cc", "property": "relaxed structure and ground state", "method": {"name": "optB86b-vdW", "program": "VASP 6.6.1", "in_general": "The crystal is relaxed with density functional theory in VASP, a plane-wave PAW code, using optB86b-vdW, a nonlocal van der Waals functional, with spin. DFT starts from a learned potential's guess (PET-MAD or PET-OMat) where that lies near the starting structure, and from the starting structure too where the guess goes far. A few collinear magnetic orders are tried wherever a moment survives, and the relaxation keeps the starting symmetry unless such an order lowers it. All this is at 0 K, for perfectly ordered crystals, without zero-point energy, spin–orbit coupling or a Hubbard U. VASP gives the energies, forces and stresses, and our own optimiser moves the atoms and the cell, with the stress corrected for the finite cutoff.", "caveats": ["Spin–orbit coupling, which is left out, may narrow this gap. In our tests on 266 insulators with bismuth, pooled over methods from PBE and r²SCAN to hybrids and G₀W₀, it took 0.45 eV off the gap in the median, and up to 1.7.", "The real crystal is cubic, with Pb and Bi mixed on one site. This is an ordered model of it."]}, "values": {"volume_Å3_per_atom": 14.82, "density_g_per_cm3": 6.58, "formation_energy_eV_per_atom": -2.011, "band_gap_eV": 3.75, "least_direct_gap_eV": 3.81, "magnetic_order": "none"}, "structure": {"cell": {"a": 10.413, "b": 14.69, "c": 9.01, "beta": 125.18}, "sites": [["Pb", "4a", 0, 0.0035, 0], ["Pb", "4a", 0.0778, 0.4311, 0.869], ["Pb", "4a", 0.1176, 0.2509, 0.2217], ["Bi", "4a", 0.3308, 0.1703, 0.8607], ["P", "4a", 0.2518, 0.3684, 0.6155], ["P", "4a", 0.315, 0.0614, 0.4896], ["P", "4a", 0.4508, 0.3115, 0.2362], ["O", "4a", 0.047, 0.1318, 0.6843], ["O", "4a", 0.0806, 0.3424, 0.4523], ["O", "4a", 0.1535, 0.0738, 0.3071], ["O", "4a", 0.2563, 0.3975, 0.7833], ["O", "4a", 0.2794, 0.3463, 0.1338], ["O", "4a", 0.2928, 0.0692, 0.6472], ["O", "4a", 0.3063, 0.4466, 0.5491], ["O", "4a", 0.3544, 0.2813, 0.663], ["O", "4a", 0.3825, 0.0367, 0.0083], ["O", "4a", 0.436, 0.1309, 0.5114], ["O", "4a", 0.4521, 0.21, 0.1859], ["O", "4a", 0.5331, 0.3223, 0.4435]], "relaxed_in": "optB86b-vdW", "starting_structure": "a calculated one from the Materials Project", "before_relaxation": {"space_group": "Cc", "cell": {"a": 10.587, "b": 14.959, "c": 9.133, "beta": 125.32}, "sites": [["Pb", "4a", 0, 0.0028, 0], ["Pb", "4a", 0.0849, 0.427, 0.8633], ["Pb", "4a", 0.1113, 0.2498, 0.2033], ["Bi", "4a", 0.339, 0.1659, 0.8565], ["P", "4a", 0.2539, 0.3718, 0.611], ["P", "4a", 0.3186, 0.0629, 0.4808], ["P", "4a", 0.4476, 0.31, 0.2259], ["O", "4a", 0.0512, 0.1249, 0.7032], ["O", "4a", 0.0855, 0.3457, 0.4472], ["O", "4a", 0.168, 0.0782, 0.293], ["O", "4a", 0.2547, 0.4061, 0.771], ["O", "4a", 0.2728, 0.3321, 0.095], ["O", "4a", 0.2838, 0.076, 0.6251], ["O", "4a", 0.3099, 0.4476, 0.5456], ["O", "4a", 0.3568, 0.2863, 0.668], ["O", "4a", 0.3775, 0.0361, 0.0036], ["O", "4a", 0.448, 0.1262, 0.515], ["O", "4a", 0.4724, 0.2127, 0.1838], ["O", "4a", 0.4931, 0.3193, 0.42]]}}, "notes_on_the_results": {"notes": ["Relaxed Pb₃Bi(PO₄)₃: space group Cc, 38 atoms in the primitive cell, 14.82 Å³ per atom, 6.58 g/cm³", "Neighbours: Pb1, Pb2 and Pb3 have 6 O at 2.38 to 2.74 Å [more O from 3.17 Å]. Bi has 6 O at 2.24 to 2.53 Å. P1, P2 and P3 have 4 O at 1.54 to 1.57 Å. O1, O2, O6, O9 and O11 have 1 P at 1.56 to 1.57 Å, 1 Pb at 2.45 to 2.74 Å and 1 Bi at 2.24 to 2.50 Å. O3, O4, O5, O7 and O10 have 1 P at 1.54 to 1.55 Å and 2 Pb at 2.42 to 2.68 Å. O8 has 1 P at 1.56 Å, 1 Pb at 2.52 Å and 1 Bi at 2.53 Å. O12 has 1 P at 1.55 Å and 2 Pb at 2.38 and 2.67 Å. The shortest Pb–Pb distance is 3.97 Å.", "Formation energy: −2.011 eV per atom, from fcc Pb (space group Fm-3m), rhombohedral Bi (space group R-3m), black P (space group Cmce; measured enthalpies usually start from red P or else from white P, which lies higher) and O₂ molecules.", "Magnetism: no moments survive from a start with parallel spins.", "Band gap (optB86b-vdW): 3.75 eV, indirect, from the zone-boundary point k = (1, 0, −0.5) to a point near k = (0.08, 0.46, 0.15). The least direct gap is 3.81 eV, at a point near k = (0.04, 1, −0.44). Spin–orbit coupling, which is left out, may narrow this gap. In our tests on 266 insulators with bismuth, pooled over methods from PBE and r²SCAN to hybrids and G₀W₀, it took 0.45 eV off the gap in the median, and up to 1.7. Here k is in the reciprocal axes of the conventional cell."]}, "run_times": {"this_calculation": ["The learned potential PET-MAD, first guess at the structure, which DFT may not use (38 atoms): 12 s on 4 vCPUs (Intel Xeon).", "VASP, optB86b-vdW single point, 2 runs (38 atoms): 3.7 min (2×2×2 k-mesh, spin-polarised, light settings) and 4.7 min (36 k-points) on 32 vCPUs.", "The learned potential PET-OMat, finite-difference Hessian to precondition DFT's relaxation (38 atoms): 15 s on 4 vCPUs (Intel Xeon).", "VASP, optB86b-vdW relaxation (38 atoms, 2×2×2 k-mesh, 9 steps): 15 min on 32 vCPUs (Intel Xeon).", "VASP, optB86b-vdW single point with band energies (38 atoms, 3×3×3 k-mesh, bands at 100 k-points): 17 min on 32 vCPUs (AMD EPYC).", "Together these used 21 vCPU-hours."]}}